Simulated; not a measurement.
{"formula": "Mg5Pd", "space_group": "Cmmm", "property": "Bader charges", "method": {"name": "r²SCAN, with Bader's analysis of the density", "program": "our DFT code", "known_error": "In our tests on over 100 crystals, our DFT code's and VASP's mean charges of an element differed by 0.01 e in the median, and by about 0.3 e at most, in perchlorates, where our DFT code's match a calculation with all the electrons."}, "notes": ["Sites are numbered by element in the order of the structure's list, and are given only where an element's atoms differ by 0.05 e or more.", "A Bader charge is not an oxidation state: in a salt it's usually smaller, and in an alloy it also counts how the atoms share the space.", "Our own script averages the atoms' charges, and gives any maximum of the density on a bond between two like atoms of a non-metal or metalloid to those atoms.", "Electrons between the atoms, as in an electride, count as an atom's unless the density has a maximum there."], "caution": "The crystal's structure or ground state is in some doubt; see the notes after the results.", "structure": {"cell": {"a": 4.636, "b": 10.832, "c": 4.638}, "sites": [["Mg", "2a", 0, 0, 0], ["Mg", "4i", 0, 0.3455, 0], ["Mg", "4j", 0, 0.1553, 0.5], ["Pd", "2c", 0.5, 0, 0.5]], "relaxed_in": "r²SCAN", "starting_structure": "a calculated one from the Alexandria database"}, "values": {"mean_charges_e": {"Mg": 1.07, "Pd": -5.17}, "charges_of_unlike_sites_e": {"Mg1": 0.76, "Mg2": 1.08, "Mg3": 1.22}, "mean_basin_volumes_Å3": {"Mg": 10.8, "Pd": 60.5}, "electrons_outside_the_atoms_per_formula_unit": 0.2}, "ground_state": {"method": "r²SCAN", "program": "our DFT code", "energy_above_hull_meV_per_atom": 56, "magnetic_order": "none"}, "notes_on_the_results": {"notes": ["The density has maxima away from the nuclei, whose 0.20 electrons per formula unit belong to no atom.", "The remaining notes are on the crystal's structure and ground state.", "The crystal's relaxation moved far from the starting structure.", "Another structure of this formula, one from Alexandria in space group P4/mmm, lies 17 meV per atom below the crystal."]}, "run_times": {"this_property": ["Our DFT code, r²SCAN single point with Bader charges (6 atoms, 864 k-points): 69 s on 4 vCPUs (Intel Xeon)."]}}